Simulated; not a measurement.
{"formula": "Ag3Sc3HfTe8", "space_group": "R-3m", "property": "refractive index and optical absorption", "method": {"name": "r²SCAN with spin–orbit coupling, by independent particles, with the shift that would give HSE06's gap without the coupling, and without excitons, local fields or phonons", "program": "dft", "known_error": "In our tests it missed 15 measured gaps of compounds of Tl, Pb or Bi by 0.4 eV on average, mostly too low, and eight refractive indices were 4% too high."}, "notes": ["Each transition is smeared by 0.1 eV, which limits how well an onset is placed.", "The onsets share the error of HSE06's gap. In our tests on nine compounds of Cu with an early transition metal, HSE06 was usually too wide, by 0.3 eV on average, and in two such oxides of Ag it was within 0.25.", "The remaining notes are on the crystal's structure and ground state.", "The ground state's two gaps alone don't show whether spin–orbit coupling has inverted the bands.", "r²SCAN+rVV10 puts Cu's and Ag's filled d levels too high, so such a compound's gap is typically 0.6 to 1.1 eV too narrow, and can close.", "With spin–orbit coupling a gap in r²SCAN+rVV10 is usually too narrow, unless the bands are inverted, so it needn't be nearer the real one than the gap without."], "caution": "Some of these results are doubtful; see the notes after them.", "values": {"refractive_index_at_long_wavelengths": 3.43, "electronic_permittivity": 11.8, "refractive_index_at_589_nm": 4.02, "refractive_index_at_589_nm_by_polarisation": {"across c": 4.18, "along c": 3.74}, "birefringence_at_long_wavelengths": 0.325, "birefringence_at_589_nm": 0.437, "abbe_number": null, "onset_of_direct_absorption_at_1_per_μm_eV": 1.14, "onset_above_band_gap_eV": 0.67, "onset_of_direct_absorption_at_10_per_μm_eV": 1.71, "direct_absorption_at_589_nm_per_μm": 31, "efficiency_of_an_ideal_solar_cell_0.5_μm_thick_by_direct_absorption_percent": 9.1}, "structure": {"cell": {"a": 8.287, "c": 21.078}, "sites": [["Ag", "9d", 0.5, 0, 0.5], ["Sc", "9e", 0.5, 0, 0], ["Hf", "3a", 0, 0, 0], ["Te", "6c", 0, 0, 0.2527], ["Te", "18h", 0.1657, 0.8343, 0.0799]], "relaxed_in": "r²SCAN+rVV10", "starting_structure": "a calculated one from the Alexandria database"}, "ground_state": {"method": "r²SCAN+rVV10", "program": "dft", "energy_above_hull_meV_per_atom": 61, "magnetic_order": "none"}, "notes_on_the_results": {"notes": ["Every transition is moved up by 0.41 eV, which without the coupling would make the least direct gap 0.97 eV, as in HSE06. The coupling narrows r²SCAN's least direct gap by 0.28 eV, to 0.28 eV, which the shift makes 0.69 eV. It narrows r²SCAN's band gap by 0.27 eV, and the same change turns the 0.74 eV in HSE06 into 0.47 eV.", "Direct absorption that is under 1 per μm, but can still matter in a thick piece, begins at the least direct gap of 0.69 eV.", "Some polarisation reaches 1 per μm at 0.91 eV, and at 1.62 eV all of them do, a spread of 0.71 eV. By axis, it is first reached at 0.91 eV across c and 1.62 eV along c.", "Up to 8 eV, the mean ε₂, smoothed by 0.1 eV, has peaks of 12 at 2.2 eV, 13 at 3.9 eV and 8.4 at 6.3 eV.", "Light of 589 nm lies above the direct gap, so the index there is the real part of a complex one, which we haven't tested and which can change fast with the wavelength. The mean index doesn't rise from 656 nm to 486, where it is 4.26 and 3.20, so it has no Abbe number.", "Sunlight (AM1.5G) offers 66.8 mA/cm² above the band gap of 0.47 eV, of which a film 500 nm thick on a mirror, with no reflection at its front, absorbs 47.7 by direct transitions. With only the radiative loss of a perfect absorber with that gap, a film's efficiency would be 9.1%. That is as uncertain as the absorption near the edge.", "Without the coupling, by the same functional and shift, absorption would reach 1 per μm at 1.21 eV, which is 0.47 eV above its band gap of 0.74 eV; the spread between polarisations would be 0.60 eV; at 589 nm the absorption would be 27 per μm and the index 4.40; a film's efficiency would be 16.5%.", "The shift exceeds the unshifted direct gap with the coupling, so the strength of the absorption near the edge is uncertain."]}, "run_times": {"this_property": ["r²SCAN single point, 2 runs (15 atoms): 11 s (3×3×3 k-mesh) and 14 s (98 k-points) on 4 vCPUs (AMD EPYC).", "r²SCAN single point with band energies (15 atoms, 4×4×4 k-mesh, bands at 60 k-points): 15 s on 16 vCPUs (AMD EPYC).", "r²SCAN single point with band energies (15 atoms, 4×4×4 k-mesh, bands at 14 k-points): 31 s on 4 vCPUs (AMD EPYC).", "HSE06 single point with band energies (15 atoms, 50 k-points, bands at 3 k-points): 80 s on 16 vCPUs (AMD EPYC).", "HSE06 single point (15 atoms, 50 k-points): 36 s on 16 vCPUs (AMD EPYC).", "r²SCAN+SOC single point with band energies (15 atoms, 50 k-points, with a search for the band edges over many further k-points): 19 s on 16 vCPUs (Intel Xeon).", "r²SCAN+SOC ground state and band symmetries (15 atoms, 4×4×4 k-mesh): 2.3 min on 16 vCPUs (AMD EPYC).", "r²SCAN+SOC single point with independent-particle optics (15 atoms, 4×4×4 k-mesh, 12×12×12 k-mesh for the optics, 434 bands): 13 min on 16 vCPUs (AMD EPYC).", "r²SCAN single point with independent-particle optics (15 atoms, 4×4×4 k-mesh, 12×12×12 k-mesh for the optics, 217 bands): 1.8 min on 16 vCPUs (AMD EPYC).", "r²SCAN single point with independent-particle optics (15 atoms, 108 k-points, 217 bands, k·p interpolation between the k-points): 2.8 min on 4 vCPUs (AMD EPYC).", "Together these used 5.4 vCPU-hours."]}}